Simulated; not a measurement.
{"material": "amorphous Ge₄₇Se₃₇S₁₆", "family": "selector and phase-change alloys", "design": {"base": "Ge", "second": "Se", "second_percent": 37, "third": "S", "third_percent": 16, "fourth": null, "fourth_percent": 0}, "nominal_atomic_percent": {"Ge": 47.0, "S": 16.0, "Se": 37.0}, "method": "One cell of this glass, which learned potentials quenched from the melt and DFT then relaxed. One cell's values scatter about the glass's. The melts were cooled under a load, which was chosen to bring six trial glasses near their measured densities. So fast a quench leaves more disorder than a real glass has, and the composition may really crystallise or unmix. VASP then calculated the cells in r²SCAN+rVV10 at one k-point, without spin. A cell counts as relaxed if no force is over 0.15 eV/Å. A learned potential proposes how the ions follow a strain or a field, and directions in which it slides are pinned. That can leave one cell's modulus a fifth too high. The moduli are Voigt's averages, an upper bound. Neighbours are counted within 0.4 Å of the sum of their covalent radii but not across four-membered rings, and their means are over the atoms. The mean bond length averages each kind of bond's median. The formation energy is from the elements' crystals and molecules, whose runs had their own cutoff and k-meshes, with no correction. The electrons' responses are plain r²SCAN's. The spectrum is of independent electrons on a finer mesh, with the empty bands raised by HSE06's shift. Tauc's line is fitted where α is 100,000 to 400,000 per cm. The index is at 1550 nm, from that spectrum alone. The index leaves out the defects' absorption, below the Tauc gap or under 0.25 eV in r²SCAN. A nearly gapless cell's index can be a fifth from the others'.", "check_against_measurements": {"summary": "Against measurements on chalcogenide films and glasses, this method's mean error, and its root-mean-square error in a change, were: density 3% low and 4% (32 cases, and 1 with no value); Young's modulus 14% low and 20% (32 cases); index 7% high and 11% (18 cases); dielectric constant κ 4% high and 24% (8 cases, and 2 with no value); Tauc gap 22% low and 29% (27 cases). Over amorphous materials of all sorts, they were 1% high and 2% for 50 bond lengths, and 1% high and 13% for 53 coordination numbers. Between like materials the Tauc gap did no better than predicting no change. There were too few cases to judge dielectric constant κ. No formation energy or thermal conductivity was compared.", "properties": {"density": {"bar": "met", "least_change_taken_as_resolved": "10%"}, "Young's modulus": {"bar": "missed, with an error in a change of 20%, against a bar of 13% and 44% for predicting no change", "least_change_taken_as_resolved": "22%"}, "refractive index": {"bar": "missed, with an error in a change of 11%, against a bar of 3.5% and 22% for predicting no change", "least_change_taken_as_resolved": "13%"}, "mean bond length": {"bar": "missed, with an error in a change of 2.7% among films, against a bar of 2% and 22% for predicting no change", "least_change_taken_as_resolved": "4%"}, "mean coordination number": {"bar": "missed, with an error in a change of 13% (15% among films), against a bar of 10% and 69% for predicting no change", "least_change_taken_as_resolved": "17%"}}, "failed": {"Tauc gap, between like materials": "an error in a change of 29%, against a bar of 9% and 24% for predicting no change"}}, "atoms_in_the_cell": {"Ge": 47, "S": 16, "Se": 37}, "density_g_per_cm3": 4.368, "youngs_modulus_gpa": 31.11, "mean_coordination": 2.94, "mean_bond_length_angstrom": 2.44, "formation_energy_ev_per_atom": -0.149, "static_dielectric_constant": 18.784, "refractive_index": 3.232, "tauc_gap_ev": 1.03, "bulk_modulus_gpa": 24.277, "shear_modulus_gpa": 12.091, "electronic_dielectric_constant": 9.633, "hse06_gap_between_levels_at_gamma_ev": 1.082, "failures": [], "structure_from_the_learned_potential": {"cubic_cell_side_angstrom": 13.771, "positions_angstrom": {"Ge": [[6.043, 11.028, 6.388], [13.533, 10.156, 7.335], [7.461, 3.361, 2.391], [12.765, 1.332, 5.996], [2.918, 3.019, 12.106], [0.517, 13.238, 12.828], [8.468, 4.142, 8.983], [0.01, 10.865, 9.747], [7.459, 8.271, 3.688], [13.627, 8.709, 5.281], [2.443, 12.584, 5.587], [2.669, 1.083, 1.913], [3.145, 10.687, 2.637], [13.052, 4.306, 2.941], [5.989, 8.287, 1.512], [8.441, 6.212, 10.392], [2.622, 0.806, 13.208], [3.441, 7.325, 6.785], [0.444, 5.285, 6.512], [13.123, 1.052, 0.918], [11.006, 9.05, 10.543], [2.62, 13.623, 9.445], [10.959, 1.414, 2.316], [7.267, 8.027, 13.171], [11.614, 11.966, 12.236], [5.824, 8.023, 10.087], [6.061, 4.072, 5.638], [11.868, 4.26, 8.94], [10.803, 1.225, 10.655], [8.159, 0.726, 13.75], [3.091, 9.481, 8.556], [11.073, 12.551, 7.969], [6.611, 11.411, 3.036], [2.153, 5.951, 13.436], [8.496, 1.856, 10.044], [11.959, 6.644, 2.606], [13.548, 10.057, 1.767], [9.123, 11.015, 8.638], [5.798, 0.349, 3.982], [3.23, 3.214, 3.177], [9.769, 8.349, 0.011], [12.371, 12.971, 9.985], [10.449, 11.02, 3.589], [1.483, 5.751, 10.024], [5.607, 1.16, 11.016], [8.393, 0.216, 5.565], [4.573, 5.332, 2.623]], "S": [[12.44, 11.852, 6.302], [6.388, 9.524, 11.769], [6.664, 5.33, 1.723], [3.931, 4.437, 13.448], [7.897, 7.807, 9.006], [8.499, 10.094, 2.419], [7.336, 2.322, 12.043], [10.139, 4.653, 7.561], [2.127, 10.49, 6.692], [10.396, 0.326, 12.727], [13.112, 9.324, 11.255], [0.283, 10.439, 3.905], [9.772, 10.719, 11.343], [1.01, 4.017, 11.384], [5.582, 9.755, 4.567], [3.977, 13.198, 2.738]], "Se": [[5.889, 1.807, 1.731], [8.164, 3.519, 4.67], [13.471, 2.902, 7.864], [5.443, 10.297, 8.586], [6.895, 0.245, 9.248], [10.463, 6.965, 11.639], [9.81, 6.402, 1.647], [13.072, 6.366, 9.172], [1.542, 0.312, 7.281], [11.366, 2.996, 4.118], [11.231, 3.6, 11.126], [1.717, 10.717, 0.591], [1.69, 7.208, 4.976], [4.64, 13.419, 12.552], [10.859, 9.155, 8.195], [9.456, 13.481, 3.271], [1.105, 3.701, 4.469], [5.252, 10.596, 1.119], [2.587, 7.319, 11.32], [4.312, 2.421, 5.223], [3.669, 7.311, 1.618], [2.624, 5.147, 7.897], [0.611, 0.331, 2.836], [10.386, 0.921, 7.084], [8.388, 11.422, 6.037], [11.647, 11.404, 1.417], [4.16, 2.773, 10.101], [2.291, 11.116, 10.337], [11.567, 7.62, 4.756], [13.519, 3.486, 0.777], [6.29, 4.425, 7.954], [5.134, 6.164, 4.894], [9.372, 2.804, 0.966], [4.828, 13.038, 6.366], [6.772, 5.934, 12.036], [13.466, 7.764, 1.153], [0.429, 0.67, 10.579]]}}, "structure_relaxed_by_dft": {"cubic_cell_side_angstrom": 13.757, "positions_angstrom": {"Ge": [[6.015, 11.056, 6.35], [13.564, 10.048, 7.371], [7.594, 3.52, 2.256], [13.161, 1.328, 6.072], [2.857, 3.012, 12.113], [0.564, 13.242, 12.897], [8.451, 4.11, 8.946], [0.083, 10.754, 9.792], [7.288, 8.169, 3.699], [13.647, 8.604, 5.309], [2.416, 12.534, 5.449], [2.553, 1.342, 2.175], [3.145, 10.895, 2.664], [12.928, 4.208, 3.098], [5.927, 8.312, 1.463], [8.392, 6.269, 10.217], [2.566, 0.944, 13.442], [3.496, 7.209, 6.576], [0.319, 5.178, 6.631], [13.057, 1.031, 0.947], [11.076, 9.026, 10.583], [2.681, 13.543, 9.4], [10.898, 1.33, 2.264], [7.326, 8.115, 13.146], [11.604, 11.959, 12.345], [5.817, 8.133, 10.089], [6.016, 4.206, 5.507], [11.817, 4.264, 9.049], [10.85, 1.183, 10.689], [7.857, 0.791, 0.053], [3.102, 9.412, 8.515], [11.051, 12.472, 8.026], [6.646, 11.433, 3.052], [2.179, 6.106, 13.33], [8.509, 1.788, 10.03], [12.007, 6.584, 2.686], [13.558, 9.999, 1.824], [9.147, 10.861, 8.719], [5.773, 0.491, 4.01], [2.926, 3.638, 3.317], [9.86, 8.259, 0.018], [12.419, 12.84, 10.043], [10.406, 11.037, 3.687], [1.478, 5.705, 9.971], [5.567, 1.172, 11.063], [8.367, 0.259, 5.687], [4.686, 4.948, 1.776]], "S": [[12.495, 11.808, 6.385], [6.567, 9.652, 11.725], [6.938, 5.473, 1.444], [4.067, 4.628, 13.126], [7.798, 7.835, 8.806], [8.452, 10.052, 2.495], [7.261, 2.402, 12.008], [10.169, 4.623, 7.556], [2.167, 10.498, 6.667], [10.41, 0.262, 12.74], [13.166, 9.237, 11.336], [0.269, 10.378, 3.961], [9.801, 10.717, 11.283], [0.969, 4.064, 11.445], [5.52, 9.776, 4.553], [3.988, 13.381, 2.658]], "Se": [[5.984, 1.961, 1.599], [8.144, 3.675, 4.58], [13.489, 2.884, 8.134], [5.405, 10.402, 8.54], [6.829, 0.14, 9.366], [10.403, 6.941, 11.592], [9.895, 6.315, 1.658], [13.022, 6.374, 9.304], [1.708, 0.502, 7.134], [11.199, 2.862, 4.071], [11.051, 3.616, 11.198], [1.724, 10.673, 0.594], [1.633, 7.008, 4.882], [4.567, 13.501, 12.67], [10.928, 9.048, 8.23], [9.41, 13.46, 3.266], [0.772, 3.383, 4.802], [5.231, 10.661, 1.128], [2.624, 7.338, 11.156], [4.315, 2.51, 5.085], [3.707, 7.254, 1.459], [2.577, 5.053, 7.852], [0.531, 0.184, 2.855], [10.298, 0.844, 7.165], [8.357, 11.463, 6.075], [11.616, 11.287, 1.464], [4.028, 2.668, 10.068], [2.369, 11.055, 10.38], [11.523, 7.639, 4.767], [13.574, 3.453, 0.95], [6.267, 4.156, 7.866], [5.003, 6.171, 4.709], [9.409, 2.735, 0.846], [4.794, 13.074, 6.255], [6.719, 6.095, 11.883], [13.545, 7.686, 1.234], [0.542, 0.587, 10.56]]}}, "run_times": ["melt and quench on a learned NEP in LAMMPS, and an anneal on PET-MAD-S 1.6, 6 runs (100 atoms): 873 to 1,167 s each on 4 vCPUs (AMD EPYC, Intel Xeon).", "r²SCAN+rVV10 relaxation in VASP, 6 runs (100 atoms): 553 to 2,578 s each on 16 vCPUs (AMD EPYC, Intel Xeon).", "r²SCAN response to a field in VASP, 4 runs (100 atoms): 1,400 to 2,230 s each on 16 vCPUs (AMD EPYC, Intel Xeon).", "r²SCAN+rVV10 force constants in VASP, 4 runs (100 atoms): 468 to 639 s each on 16 vCPUs (AMD EPYC).", "r²SCAN+rVV10 elastic constants in VASP, 6 runs (100 atoms): 829 to 1,321 s each on 16 vCPUs (AMD EPYC).", "HSE06 levels in VASP, 4 runs (100 atoms): 133 to 215 s each on 16 vCPUs (AMD EPYC).", "r²SCAN optical spectrum in VASP, 4 runs (100 atoms): 407 to 613 s each on 16 vCPUs (AMD EPYC)."]}